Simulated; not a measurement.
{"formula": "Fr5CuSb2", "space_group": "R-3m", "property": "electric field gradients and quadrupole couplings", "method": {"name": "r²SCAN+rVV10", "program": "dft", "known_error": "In our tests on 74 crystals, 83 quadrupole couplings of various elements lay typically 10% from the measured ones, and within 25% four times in five, though small ones can be far off."}, "notes": ["The gradients are for atoms at rest. Vzz is the tensor's principal value of largest size. A coupling is the size of eQVzz/h, for the isotope's tabulated quadrupole moment Q (Stone, IAEA, INDC(NDS)-0833, 2021). A site's number counts its element's sites in the structure's order.", "Spin–orbit coupling is left out, which can move the gradients at and beside Sb. In our tests it moved some heavy elements' by next to nothing, and Bi's in Bi₂Se₃ by over half.", "We haven't compared a gradient at Fr1, Fr2 and Fr3 with measurement, so the known error doesn't cover it.", "The remaining notes are on the crystal's structure and ground state.", "Nearly all the compounds of Fr from which the hull is built are copies of like elements' compounds, so a missing competing phase is likelier than usual.", "Without spin–orbit coupling, a narrow gap in r²SCAN+rVV10 of a compound of Sb, Te, Hg or Tl can be too wide as well as too narrow."], "values": {"sites": {"Fr1": {"Vzz_1e21_V_per_m2": 2.17, "asymmetry": 0.0}, "Fr2": {"Vzz_1e21_V_per_m2": 18.5, "asymmetry": 0.0}, "Fr3": {"Vzz_1e21_V_per_m2": 7.96, "asymmetry": 0.0}, "Cu": {"Vzz_1e21_V_per_m2": -8.07, "asymmetry": 0.0, "Vzz_axis": "along c (towards a neighbouring Sb)", "isotope": "63Cu", "quadrupole_coupling_size_MHz": 42.9, "highest_NQR_line_MHz": 21.5}, "Sb": {"Vzz_1e21_V_per_m2": 0.133, "asymmetry": 0.0, "isotope": "121Sb", "quadrupole_coupling_size_MHz": 1.75, "highest_NQR_line_MHz": 0.526}}}, "structure": {"cell": {"a": 6.521, "c": 29.644}, "sites": [["Fr", "3a", 0, 0, 0], ["Fr", "6c", 0, 0, 0.1409], ["Fr", "6c", 0, 0, 0.2835], ["Cu", "3b", 0, 0, 0.5], ["Sb", "6c", 0, 0, 0.416]], "relaxed_in": "r²SCAN+rVV10", "starting_structure": "a guess, made by putting other elements into another crystal's structure, with its cell estimated from like compounds, by learned potentials and a fit to DFT's volumes"}, "ground_state": {"method": "r²SCAN+rVV10", "program": "dft", "energy_above_hull_meV_per_atom": 0, "magnetic_order": "none"}, "notes_on_the_results": {"notes": ["By Löwdin's projections, Cu's d orbitals hold 9.85 electrons, and dxy + dx²−y² − (dxz + dyz)/2 − dz² is +0.11, with z along the axis of Vzz. These counts move charge from anions to cations, so they compare only between sites with like neighbours, and to about 0.03 electron. A positive imbalance makes Vzz more positive, but uneven p orbitals, which aren't counted, often outweigh it."]}, "run_times": {"this_property": ["r²SCAN+rVV10 single point with electric field gradients (8 atoms, 108 k-points): 60 s on 4 vCPUs (Intel Xeon).", "r²SCAN+rVV10 single point (8 atoms, 108 k-points): 71 s on 4 vCPUs (Intel Xeon).", "Together these used 8.7 vCPU-minutes."]}}